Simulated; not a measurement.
{"formula": "BeMoF5", "space_group": "C2/c", "property": "band gap", "method": {"name": "HSE06, without phonons or spin–orbit coupling", "program": "dft", "known_error": "In our one test on a magnet of a 4d or 5d metal HSE06's gap was about 2 eV wider than the measured one, and in 44 magnetic insulators of 3d metals it missed by 0.7 eV on average."}, "notes": ["Excitations within a partly filled d shell can absorb light far below this gap.", "An atomic sphere holds only a third to three quarters of a 4d or 5d ion's spin.", "Coordinates of k are in the reciprocal axes of the conventional cell.", "The remaining notes are on the crystal's structure and ground state.", "The gap in r²SCAN+U may be too narrow, but a U on Mo or W can also open a gap in a crystal that is really a metal.", "r²SCAN+U can choose the wrong magnetic order, or give one to a crystal that really has none."], "values": {"band_gap_eV": 4.35, "gap_type": "indirect", "valence_top_at": "zone-boundary point k = (1, 0, −0.5)", "conduction_bottom_at": "Γ", "least_direct_gap_eV": 4.4, "least_direct_gap_at": "Γ", "sizes_of_the_largest_moments_within_atomic_spheres_μB": {"Mo": 1.76}}, "structure": {"cell": {"a": 7.752, "b": 7.176, "c": 7.628, "beta": 119.08}, "sites": [["Be", "4e", 0, 0.1466, 0.25], ["Mo", "4c", 0.25, 0.25, 0], ["F", "4e", 0, 0.6569, 0.25], ["F", "8f", 0.1072, 0.2702, 0.1677], ["F", "8f", 0.1514, 0.0209, 0.4224]], "relaxed_in": "r²SCAN+U (U = 2.7 eV on Mo)", "starting_structure": "a calculated one from the Alexandria database"}, "ground_state": {"method": "r²SCAN+U", "program": "dft", "energy_above_hull_meV_per_atom": 14, "band_gap_eV": 4.67, "magnetic_order": "antiferromagnetic"}, "run_times": {"this_property": ["HSE06 single point with band energies (14 atoms, 45 k-points, bands at 5 k-points, spin-polarised): 20 s on 16 vCPUs (Intel Xeon).", "PBEsol+U single point (14 atoms, 18 k-points, spin-polarised): 11 s on 4 vCPUs (Intel Xeon).", "HSE06 single point (14 atoms, 45 k-points, spin-polarised): 24 s on 16 vCPUs (Intel Xeon).", "Together these used 12 vCPU-minutes."]}}